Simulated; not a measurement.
{"formula": "Rb2CuInCl6", "space_group": "Fm-3m", "property": "orbital make-up of the electronic states", "method": {"name": "r²SCAN+rVV10, with Löwdin's projections of the states", "program": "our DFT code", "known_error": "In our tests on 61 crystals, our DFT code and VASP agreed within 0.05 eV on a centre and 1 point on a share nine times in ten, but another choice of orbitals often changes a share by 10 to 60% of itself, and typically moves a centre by 0.1 eV, or by 0.3 for an early metal's d and 0.7 for a metal's p."}, "notes": ["Our DFT code projects the states on free atoms' orbitals, made orthogonal by Löwdin's method, and our own script averages over energy, so counts and shares are approximate.", "A shell's centre is the mean energy of the middle 80% of its filled states, over all its element's atoms, and its marks are the means around their 10% and 90% points. Its count includes its share of the bonds, so a formally empty shell has one too.", "Energies are from the valence-band top, and states are counted down to −12 eV, or −17 for Rb 4p, In 5s, In 5p and Cl 3p. A shell may have gaps between its marks, so its centre is a mean and needn't be a level. Weight in a distant band can pull a mark far out, and the centre too.", "The shares of the highest filled and the lowest empty state are means over any states that are degenerate with them. Those within 0.3 eV can differ, since a flatter band nearby can outweigh that state.", "These states are calculated without spin–orbit coupling, which would split In 5p and Rb 4p.", "The remaining notes are on the crystal's structure and ground state.", "r²SCAN binds monovalent Cu in halides too weakly against divalent Cu and the metal, by 0.3 to 0.5 eV for each Cu atom in our tests against measurement. So it makes the real CuCl, CuBr and CuI unstable, and halides with less Cu too stable.", "r²SCAN+rVV10 puts Cu's and Ag's filled d levels too high, so such a compound's gap is typically 1 to 2 eV too narrow, and can close."], "caution": "Some of these results are doubtful; see the notes after them.", "values": {"filled_shells": {"Rb 4p": {"electrons_per_atom": 6.0, "centre_eV": -10.7, "lower_mark_eV": -10.7, "upper_mark_eV": -10.7}, "Cu 3d": {"electrons_per_atom": 9.8, "centre_eV": -0.85, "lower_mark_eV": -2.7, "upper_mark_eV": -0.2}, "In 5s": {"electrons_per_atom": 0.9, "centre_eV": -7.81, "lower_mark_eV": -16.3, "upper_mark_eV": -2.0}, "In 5p": {"electrons_per_atom": 1.4, "centre_eV": null, "lower_mark_eV": null, "upper_mark_eV": -3.6}, "Cl 3p": {"electrons_per_atom": 5.6, "centre_eV": -3.6, "lower_mark_eV": -5.5, "upper_mark_eV": -2.5}}, "shares_within_0.3_eV_of_the_valence_band_top_percent": {"Cu 3d": 76, "Cl 3p": 20, "In 5p": 1, "the rest": 3}, "shares_within_0.3_eV_of_the_conduction_band_bottom_percent": {"In 5s": 47, "Cl 3p": 12, "Cu 3d": 1, "the rest": 40}, "shares_of_the_highest_filled_state_percent": {"Cu 3d": 73, "Cl 3p": 25, "the rest": 2}, "shares_of_the_lowest_empty_state_percent": {"In 5s": 49, "Cl 3p": 8, "the rest": 43}}, "structure": {"cell": {"a": 10.024}, "sites": [["Rb", "8c", 0.25, 0.25, 0.25], ["Cu", "4a", 0, 0, 0], ["In", "4b", 0.5, 0.5, 0.5], ["Cl", "24e", 0.2471, 0, 0]], "relaxed_in": "r²SCAN+rVV10", "starting_structure": "a calculated one from the Open Quantum Materials Database"}, "ground_state": {"method": "r²SCAN+rVV10", "program": "our DFT code", "energy_above_hull_meV_per_atom": 13, "magnetic_order": "none"}, "notes_on_the_results": {"notes": ["Part of In 5p lies far down, among the s bands, which pull its lower mark down to −16.0 eV, and can pull its centre too, which comes out at −9.37 eV, so neither is given as a value.", "The highest energy at which Rb 4p holds most of the states is −10.64 eV, and the next band begins 2.85 eV above that.", "The rest of the states lies in shells that aren't named, such as most elements' outer s, or in no orbital, as between the atoms. At the conduction-band bottom it is so large that the named shells are a poor description. Most metals' empty p shells aren't projected on, so their neighbours' counts and shares take in part of that weight."]}, "run_times": {"this_property": ["Our DFT code, r²SCAN+rVV10 single point with density of states (10 atoms, 5×5×5 k-mesh, 10×10×10 k-mesh for the density of states): 11 s on 16 vCPUs (Intel Xeon)."]}}